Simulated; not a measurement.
{"property": "adsorption energy", "adsorbate": "SiH2Cl2", "adsorbate_name": "dichlorosilane", "adsorbate_formula": "H2Cl2Si", "surface": "bare Rh(111)", "series": ["Adsorption of the chlorosilanes on bare Rh(111), changing the number of Cl", "Adsorption of the disubstituted silanes, SiH2X2, on bare Rh(111), changing the group X", "Adsorption of SiH2Cl2 on the close-packed faces of bare metals, changing the metal"], "definition": "The energy of the slab with one adsorbate, less those of the relaxed clean slab and the free adsorbate, so that a negative one means binding. It has no zero-point, thermal or spin–orbit term.", "method": "Plane-wave PAW DFT, with a dipole correction and Gaussian smearing of 0.2 eV, extrapolated to none. r²SCAN+rVV10 relaxed the slabs at a cutoff of 570 eV with a shifted 2×2 mesh, and their energies are single points with a Γ-centred 3×3 mesh. rev-vdW-DF2 and vdW-DF2 each relaxed the lowest structure and its references again, with no search of its own (so a looser form may be lower in it) and with the slab scaled to its own lattice, at 510 eV (570 for vdW-DF2). The free adsorbate is in a box, at Γ with 0.01 eV of smearing. The DFT code's cutoffs are the middle of a smooth edge, and its single points have its search for lower electronic states. The slab's runs have no spin, though r²SCAN+rVV10 would lower the clean one's free energy at this smearing by 0.10 eV by making it magnetic, which is probably an artefact.", "slab": "The slab was cut from the bulk crystal, with 4 atomic layers. The lowest 2 are held at the bulk's places. Its cell has 64 Rh, and one adsorbate on one side, which is 1.01 per nm².", "search": "The learned potential PET-MAD with D3 and another learned potential proposed poses from 208 starts and 48 further moves. DFT took a few steps in 17 trials, and went on to relax 9. The search was for the whole molecule, and didn't look for its reactions, whose products may lie much lower. Starts were put in contact, so a barrier may lie between the gas and a structure here.", "known_errors": "Against 21 measured energies of atoms, CH₃, CO and NO on late transition metals, most at a higher coverage than ours, r²SCAN+rVV10 failed our check. It missed them by 0.55 eV on average (23% of their mean), always binding too strongly, and changes between like cases by 0.14 eV (38%). The other methods' errors in the energies were 20% in rev-vdW-DF2, 8% in vdW-DF2 and 8% in RPBE. For CO and NO alone r²SCAN+rVV10's error was 51%, and it put CO on another site on 4 of 5 metals where it is measured on top. None of those adsorbates had Cl or Si. Against the RPA on its own structures, on Cu, Ru, Mo and TiN, r²SCAN+rVV10 bound molecules more strongly by 0.42 eV on average (44%, in 38 cases), and atoms and radicals by 0.45 eV (12%, in 17). rev-vdW-DF2 did so by 21% and 13%. In 70 random cases, two searches that were at least as thorough as this one differed by over 0.05 eV in five (by up to 1.2 eV, or about 50%), and in a sixth only one of them found a minimum with the molecule whole. So a lower structure is missed in a few per cent or more. In 25 cases, 1.3 to 2 times the area moved the energy by 0.02 eV on average (1%), and 0.19 at most. On ten metallic faces two more held layers moved CO's and O's energies by 0.06 eV on average (2%), and by 0.13 at most.", "outcome": "No start stayed whole when DFT relaxed it, even one that began with no bond to the surface, so there is no value for the whole adsorbate. The rest is for the lowest product of those starts or of the same at other sites, which needn't be the lowest that there is.", "energy_of_that_product_eV": {"r²SCAN+rVV10": -3.51, "rev-vdW-DF2": -3.1, "vdW-DF2": -1.74}, "agreement": "The 3 functionals agree on the sign. They span 1.77 eV, or 50% of r²SCAN+rVV10's value.", "in_r²SCAN+rVV10": {"geometry": {"about": "A bond here is a distance within 0.4 Å of the sum of two covalent radii, or 0.3 Å with H.", "binding": "It is split into Cl2Si (bonded to the surface's Rh) and 2 × H (bonded to the surface's Rh). Within the adsorbate 2 Si–H bonds opened.", "bonds_to_the_surface": {"adsorbate Si (which had bonds to 2 Cl and 2 H) to surface Rh": {"ang": [2.26, 2.26, 2.74], "bond_index_ICOBI": [0.65, 0.65, 0.15]}, "adsorbate H (which had bonds to 1 Si) to surface Rh": {"ang": [1.78, 1.78, 1.86, 1.86, 1.88, 1.89], "bond_index_ICOBI": [0.27, 0.27, 0.22, 0.22, 0.21, 0.21]}, "adsorbate Cl (which had bonds to 1 Si) to surface Rh": {"ang": [2.52], "bond_index_ICOBI": [0.22]}}, "height_of_its_lowest_Si_over_the_outermost_Rh_ang": 1.85, "its_most_changed_bonds_free_and_adsorbed_ang": {"Si–Cl": [[2.04, 2.161], [2.04, 2.049]]}, "largest_move_in_the_slab_but_for_H_ang": {"Rh": 0.11}, "shortest_distance_to_its_periodic_images_ang": 5.33}, "rVV10's_term_within_the_whole_eV": -0.49, "bader_charges_e": {"net_on_the_adsorbate's_atoms": 0.32, "at_its_closest_bonds_before_and_after": {"adsorbate Cl (which had bonds to 1 Si)": [-0.78, -0.67], "adsorbate H (which had bonds to 1 Si)": [-0.68, -0.17], "adsorbate Si (which had bonds to 2 Cl and 2 H)": [2.91, 2.09], "surface Rh": [-0.06, -0.38]}}, "dipole_of_the_free_adsorbate_debye": 1.12, "work_function_clean_and_covered_eV": [5.23, 5.27], "d_band_centre_of_the_clean_site_from_the_fermi_level_eV": {"Rh": -1.91}, "structure": {"about": "In Å, from the slab's nearest atom, with z along the outward normal.", "cell_ang": [[10.714, 0.0, 0.0], [-5.357, 9.279, 0.0], [0.0, 0.0, 27.0]], "adsorbate": ["Si 0.94 1.05 1.76", "H 1.37 3.91 0.92", "H -1.32 -0.76 0.92", "Cl -0.01 1.59 3.50", "Cl 2.69 0.03 2.51"], "nearest_atoms_of_the_slab": ["Rh 0.00 0.00 0.00", "Rh 1.38 2.39 0.00", "Rh -1.32 -2.32 -0.09", "Rh 2.73 4.69 -0.09", "Rh -0.01 4.70 -0.08", "Rh -2.70 0.04 -0.08", "Rh 2.74 0.00 -0.01", "Rh -1.35 2.37 -0.10", "Rh 1.34 7.00 -0.11", "Rh 1.37 -2.32 -0.11", "Rh 4.07 2.36 -0.11", "Rh 1.36 5.44 -2.26", "Rh -2.65 -1.52 -2.26", "Rh 0.03 -1.51 -2.26", "Rh 2.70 3.12 -2.26", "Rh 0.03 3.11 -2.26", "Rh -1.31 0.80 -2.26", "Rh 4.04 -2.30 -0.12", "Rh 5.39 0.03 -0.12"]}}, "as_the_other_functionals_relaxed_it": {"rev-vdW-DF2": {"lattice_longer_by_percent": 0.6, "bond_from_its_Si_to_Rh_ang": 2.28}, "vdW-DF2": {"lattice_longer_by_percent": 4.3, "bond_from_its_Si_to_Rh_ang": 2.33}}, "orbital_levels_from_the_vacuum_eV": {"about": "An empty level within 1.2 eV of the vacuum is left out.", "r²SCAN+rVV10": {"free_adsorbate": {"highest_filled": -8.08}}}, "runs_below": "They are those on the slab with its adsorbate, and any that ran out of memory. The references' had like inputs, and are left out with their warnings. The first steps were stopped after six on purpose, which the DFT code can call a failure.", "run_times": ["relaxations with a learned potential, and not DFT (69 atoms): 17 s on one shared H100.", "search for poses with the learned potential PET-MAD-S 1.6.0 and D3 (69 atoms): 1,119 s on 16 vCPUs (AMD EPYC).", "r²SCAN+rVV10 first steps from several poses in the DFT code, 5 runs (69 atoms): 323 to 1,046 s each on 8 vCPUs (AMD EPYC).", "r²SCAN+rVV10 relaxation, 9 runs (69 atoms): 282 to 1,189 s each on 8 vCPUs (AMD EPYC).", "r²SCAN+rVV10 single point, 2 runs (69 atoms): 470 to 870 s each on 8 vCPUs (AMD EPYC).", "rev-vdW-DF2 relaxation (69 atoms): 128 s on 8 vCPUs (AMD EPYC).", "rev-vdW-DF2 single point (69 atoms): 106 s on 8 vCPUs (AMD EPYC).", "vdW-DF2 relaxation (69 atoms): 226 s on 8 vCPUs (AMD EPYC).", "vdW-DF2 single point (69 atoms): 103 s on 8 vCPUs (AMD EPYC)."]}